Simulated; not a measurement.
{"material": "amorphous SiO₂/largely crystalline HfO₂ with an oxide layer of 50% Li and 50% Ti", "family": "dipole layers between amorphous silica and largely crystalline hafnia", "design": {"dopant": "Li", "codopant": "Ti", "share": 50}, "added_cations_1e14_per_cm2": {"Li": 3.63, "Ti": 3.63}, "method": "Learned potentials made this structure. NEP89 quenched the two films, and PET-MAD relaxed them, and then, with every mass set to 25 u, melted the middle of the stack at 5000 K, held it at 3200 K for 4.5 ps, cooled it to 1400 K in 9 ps and then to 100 K, and relaxed it. r²SCAN at 500 eV (PAW, Γ point, dipole correction) then relaxed it for up to 12 steps, towards 0.12 eV/Å. Atoms tagged 0 stayed where the potentials put them, and those tagged 2 moved as one body. The undoped stacks' and crystalline oxides' values were calculated beforehand in the DFT code, with the same PAW files. A threshold shift is the vacuum step of a blank, which is the same stack with a layer of HfO₂, less this stack's.", "check_against_measurements": "This method missed its check: for six elements, differences between mean shifts were 0.32 V off, where 0.25 was allowed and predicting no change gives 0.44. That supports a large change's direction, and not its size. The other quantities are unchecked. No measured shift was compared for Li. Measured with Ti alone, in other stacks: about +0.25 V for 1 nm of its oxide (Maeng et al., Applied Physics Letters 96, 082905, 2010).", "limits": "There is no silicon channel, gate metal or fixed charge, and the layer was put at the interface by hand. The potentials have no explicit long-range electrostatics. PET-MAD's energies favour large dipoles more than r²SCAN's do, so it probably exaggerates differences between layers. The slab's free faces can set its gap. The melt's height is fixed by an assumed volume for each oxide, which the added thickness mostly repeats.", "note": "This is one small glass. Its step scatters from glass to glass by 0.6 to 1.2 V, depending on the layer, so only the mean of many is a prediction. A state's shares are as the DFT code divides it among the atoms, and another division would give other shares.", "zero_of_the_shifts": "The blank only adds HfO₂ to HfO₂, which should shift nothing, yet its vacuum step lies 0.26 ± 0.05 V from that of the stack with no layer, for an unknown cause. So the zero of these shifts is unsure by about that much, and those from the blank were mostly more negative than the measured ones.", "threshold_shift_of_all_cells_V": {"mean": -0.652, "standard_error": 0.075, "cells": 128, "mean_from_the_stack_with_no_layer": -0.387}, "r2SCAN": {"vacuum_step_hafnia_less_silica_eV": -0.435, "slab_gap_eV": 3.475, "highest_filled_state_shares": {"O": 0.94, "Si": 0.0, "Hf": 0.05, "Li": 0.01, "Ti": 0.01}, "lowest_empty_state_shares": {"O": 0.2, "Si": 0.01, "Hf": 0.02, "Li": 0.0, "Ti": 0.77}, "threshold_shift_V": -0.934, "largest_force_left_eV_per_angstrom": 0.101, "dopants": {"Li": {"effective_coordination_number": 3.26, "oxygen_bond_angstrom": 1.989, "share_of_its_oxygens_on_Si": 0.43, "share_of_its_oxygens_on_Hf": 0.71}, "Ti": {"effective_coordination_number": 4.0, "oxygen_bond_angstrom": 1.841, "share_of_its_oxygens_on_Si": 0.27, "share_of_its_oxygens_on_Hf": 0.6}}, "Si_O_Si_bridges": 44, "oxygens_on_one_Si": 9, "O_O_bonds": 0}, "structure_from_the_learned_potentials": {"cell_angstrom": [10.5, 10.5, 28.0], "elements": "O O Si O O O O Si Si O O Si O O O Si O O Si Si Si O O Si O O O Si O O Si Si O O O O O Si Si O O O Si Si O O Si O O Si O O O O O O O O O Si O Si Si O O O O Si Si O O Si Hf O O O Hf Hf O O O Hf O Hf O Hf Hf O O Hf Hf O O O O Hf O O O O Hf Hf O Hf Hf O O O O O O O O O Hf Hf Hf Hf O O O O O Hf O O Hf O O O O Hf O O O Hf Hf O O O Hf O O O Li Li O O O O O Ti O Ti O Ti Li Li O O O Ti", "tags": "100010111010110001101101111100110011101101010001000101011110010100001000112212121111212222222122211212122112112211121222122111111112122211221221111111111111111111", "positions_angstrom": [[9.741, 2.152, 11.195], [0.514, 7.755, 8.034], [7.578, 5.099, 6.072], [5.448, 2.96, 7.427], [10.135, 10.094, 10.945], [6.96, 9.418, 5.855], [9.278, 7.795, 11.989], [10.296, 3.238, 12.335], [2.62, 0.565, 9.453], [1.35, 4.02, 5.488], [10.267, 4.656, 11.586], [0.034, 3.964, 6.472], [1.242, 1.35, 9.68], [3.193, 0.417, 16.887], [3.249, 5.728, 5.718], [6.077, 6.374, 8.326], [7.47, 6.648, 5.499], [9.788, 6.324, 9.68], [10.221, 1.008, 10.14], [3.808, 7.034, 6.482], [4.238, 4.035, 11.376], [7.676, 5.354, 15.31], [5.039, 7.69, 5.654], [8.819, 9.296, 11.512], [0.824, 6.77, 11.831], [7.806, 9.361, 10.216], [6.033, 0.84, 10.787], [6.453, 6.092, 11.511], [6.71, 7.757, 7.759], [0.316, 5.029, 7.664], [6.559, 10.212, 9.664], [4.745, 10.355, 11.195], [4.504, 6.445, 7.856], [2.979, 3.756, 7.559], [9.434, 3.437, 13.71], [3.2, 0.201, 10.917], [8.02, 5.727, 11.531], [4.164, 3.02, 8.384], [9.621, 6.164, 11.292], [8.146, 10.057, 12.775], [4.05, 3.232, 5.236], [1.951, 6.2, 9.53], [5.555, 2.891, 5.82], [2.76, 2.744, 13.474], [9.461, 0.794, 8.666], [3.743, 1.508, 8.792], [9.966, 0.881, 7.137], [5.181, 9.322, 9.923], [0.534, 10.145, 6.824], [2.902, 4.169, 5.968], [2.411, 9.718, 8.564], [6.001, 6.401, 9.924], [6.595, 4.036, 5.308], [5.592, 4.744, 11.891], [0.008, 2.388, 6.86], [3.987, 9.432, 14.993], [4.944, 9.871, 12.677], [2.922, 4.964, 11.574], [3.351, 7.519, 11.475], [0.559, 6.25, 8.675], [9.084, 4.483, 5.907], [3.944, 0.489, 15.341], [1.488, 8.949, 7.478], [4.451, 3.761, 9.785], [8.576, 0.774, 6.327], [6.12, 1.372, 5.645], [6.996, 5.216, 7.608], [7.029, 0.372, 6.581], [2.256, 6.374, 11.146], [2.605, 8.134, 6.592], [6.599, 0.377, 8.206], [6.583, 7.89, 6.135], [1.723, 1.862, 17.453], [10.153, 9.148, 14.445], [6.473, 5.401, 22.756], [1.554, 0.153, 20.95], [4.29, 3.837, 18.55], [2.665, 8.9, 21.232], [7.723, 3.412, 17.164], [9.33, 3.651, 20.752], [4.824, 6.564, 14.525], [1.513, 5.299, 17.502], [5.338, 2.089, 18.281], [9.239, 3.633, 18.567], [4.03, 1.903, 22.721], [1.66, 8.953, 17.502], [0.078, 0.149, 22.338], [4.084, 0.153, 20.756], [9.279, 1.902, 22.712], [2.668, 1.902, 21.241], [7.914, 5.4, 21.228], [9.277, 5.405, 22.708], [6.474, 8.896, 22.757], [2.863, 1.825, 19.083], [1.221, 1.901, 22.764], [5.329, 0.147, 22.341], [4.081, 3.65, 20.757], [0.72, 7.211, 17.275], [0.266, 8.973, 18.944], [6.8, 3.648, 20.95], [7.16, 8.651, 17.228], [5.328, 7.147, 22.335], [7.761, 1.166, 14.9], [5.328, 3.648, 22.342], [7.916, 1.899, 21.234], [8.16, 5.37, 19.053], [2.837, 5.285, 19.057], [1.551, 3.65, 20.951], [5.295, 1.323, 15.552], [1.288, 2.728, 12.784], [9.328, 7.149, 20.745], [6.801, 0.149, 20.947], [0.122, 5.302, 18.964], [3.046, 9.134, 18.913], [6.899, 1.53, 16.812], [0.076, 3.65, 22.34], [4.151, 8.093, 13.409], [2.664, 5.402, 21.235], [1.22, 5.403, 22.758], [9.332, 0.154, 20.75], [8.429, 7.037, 17.182], [4.079, 7.148, 20.751], [6.473, 1.897, 22.761], [4.354, 0.326, 18.69], [8.19, 1.772, 19.066], [0.155, 2.091, 18.618], [9.548, 0.186, 18.627], [8.417, 10.498, 16.957], [2.874, 6.28, 16.381], [7.302, 8.756, 15.195], [5.935, 10.206, 17.72], [0.076, 7.15, 22.332], [8.206, 8.908, 19.068], [1.547, 7.151, 20.94], [4.031, 8.898, 22.707], [7.914, 8.899, 21.227], [6.857, 5.48, 17.368], [5.122, 4.482, 16.606], [6.798, 7.15, 20.939], [1.222, 8.897, 22.757], [9.676, 7.118, 18.711], [9.28, 8.901, 22.702], [4.029, 5.403, 22.712], [10.313, 4.18, 16.659], [6.682, 0.874, 13.165], [4.369, 7.674, 9.92], [2.147, 7.825, 13.886], [5.638, 5.114, 18.982], [3.035, 4.086, 14.324], [2.898, 1.421, 14.454], [5.826, 7.243, 17.458], [8.494, 10.011, 14.656], [0.638, 0.123, 17.09], [9.316, 4.713, 15.062], [2.61, 3.582, 17.049], [3.96, 5.267, 15.413], [6.815, 6.933, 14.316], [4.71, 6.802, 18.998], [6.03, 7.319, 12.438], [10.26, 6.143, 14.42], [3.908, 2.704, 12.271], [0.417, 7.663, 13.634]]}, "structure_after_r2SCAN": {"cell_angstrom": [10.5, 10.5, 28.0], "elements": "O O Si O O O O Si Si O O Si O O O Si O O Si Si Si O O Si O O O Si O O Si Si O O O O O Si Si O O O Si Si O O Si O O Si O O O O O O O O O Si O Si Si O O O O Si Si O O Si Hf O O O Hf Hf O O O Hf O Hf O Hf Hf O O Hf Hf O O O O Hf O O O O Hf Hf O Hf Hf O O O O O O O O O Hf Hf Hf Hf O O O O O Hf O O Hf O O O O Hf O O O Hf Hf O O O Hf O O O Li Li O O O O O Ti O Ti O Ti Li Li O O O Ti", "tags": "100010111010110001101101111100110011101101010001000101011110010100001000112212121111212222222122211212122112112211121222122111111112122211221221111111111111111111", "positions_angstrom": [[9.631, 2.002, 11.115], [0.514, 7.755, 8.034], [7.578, 5.099, 6.072], [5.448, 2.96, 7.427], [10.174, 9.948, 10.864], [6.96, 9.418, 5.855], [9.262, 7.653, 11.905], [10.229, 3.074, 12.213], [2.64, 0.549, 9.465], [1.35, 4.02, 5.488], [10.238, 4.5, 11.482], [0.034, 3.964, 6.472], [1.247, 1.303, 9.708], [3.124, 0.137, 16.644], [3.249, 5.728, 5.718], [6.077, 6.374, 8.326], [7.47, 6.648, 5.499], [9.77, 6.268, 9.642], [10.23, 0.893, 10.116], [3.808, 7.034, 6.482], [4.228, 3.96, 11.356], [7.46, 4.924, 15.071], [5.039, 7.69, 5.654], [8.844, 9.16, 11.43], [0.792, 6.608, 11.776], [7.831, 9.273, 10.133], [6.057, 0.725, 10.804], [6.451, 5.963, 11.472], [6.71, 7.757, 7.759], [0.316, 5.029, 7.664], [6.572, 10.142, 9.638], [4.765, 10.23, 11.174], [4.504, 6.445, 7.856], [2.979, 3.756, 7.559], [9.311, 3.168, 13.541], [3.235, 0.139, 10.905], [8.01, 5.586, 11.48], [4.164, 3.02, 8.384], [9.604, 6.028, 11.241], [8.185, 9.903, 12.694], [4.05, 3.232, 5.236], [1.961, 6.156, 9.491], [5.555, 2.891, 5.82], [2.672, 2.561, 13.345], [9.461, 0.794, 8.666], [3.743, 1.508, 8.792], [9.966, 0.881, 7.137], [5.191, 9.243, 9.861], [0.534, 10.145, 6.824], [2.902, 4.169, 5.968], [2.411, 9.718, 8.564], [5.987, 6.343, 9.913], [6.595, 4.036, 5.308], [5.601, 4.621, 11.87], [0.008, 2.388, 6.86], [3.877, 9.175, 14.831], [4.955, 9.674, 12.623], [2.929, 4.906, 11.557], [3.296, 7.47, 11.408], [0.559, 6.25, 8.675], [9.084, 4.483, 5.907], [3.877, 0.244, 15.138], [1.488, 8.949, 7.478], [4.459, 3.768, 9.763], [8.576, 0.774, 6.327], [6.12, 1.372, 5.645], [6.996, 5.216, 7.608], [7.029, 0.372, 6.581], [2.239, 6.289, 11.105], [2.605, 8.134, 6.592], [6.599, 0.377, 8.206], [6.583, 7.89, 6.135], [1.554, 1.385, 17.202], [10.103, 8.821, 14.432], [6.278, 4.867, 22.491], [1.359, -0.381, 20.685], [4.104, 3.346, 18.312], [2.47, 8.366, 20.967], [7.529, 2.996, 16.973], [9.136, 3.117, 20.487], [4.727, 6.292, 14.401], [1.326, 4.833, 17.288], [5.175, 1.618, 18.094], [9.076, 3.147, 18.322], [3.836, 1.369, 22.455], [1.504, 8.341, 17.209], [-0.116, -0.385, 22.072], [3.889, -0.381, 20.491], [9.085, 1.368, 22.446], [2.473, 1.368, 20.976], [7.72, 4.866, 20.963], [9.083, 4.871, 22.442], [6.28, 8.362, 22.492], [2.665, 1.33, 18.843], [1.027, 1.367, 22.499], [5.135, -0.387, 22.076], [3.887, 3.116, 20.492], [0.428, 6.67, 16.972], [0.123, 8.405, 18.682], [6.606, 3.114, 20.684], [6.973, 8.172, 16.995], [5.133, 6.614, 22.07], [7.751, 0.845, 14.835], [5.134, 3.115, 22.077], [7.722, 1.366, 20.969], [7.986, 4.886, 18.804], [2.65, 4.782, 18.831], [1.356, 3.117, 20.686], [5.263, 1.0, 15.355], [1.215, 2.522, 12.629], [9.134, 6.615, 20.48], [6.606, -0.385, 20.682], [-0.044, 4.795, 18.744], [2.901, 8.615, 18.578], [6.804, 1.083, 16.713], [-0.119, 3.116, 22.075], [4.13, 7.876, 13.323], [2.47, 4.868, 20.969], [1.026, 4.869, 22.493], [9.138, -0.38, 20.484], [8.214, 6.536, 16.913], [3.884, 6.614, 20.485], [6.279, 1.363, 22.496], [4.18, -0.157, 18.435], [8.0, 1.222, 18.755], [-0.044, 1.577, 18.343], [9.456, -0.352, 18.388], [8.332, 9.949, 16.732], [2.76, 6.029, 16.396], [7.165, 8.392, 14.972], [5.804, 9.749, 17.519], [-0.119, 6.616, 22.067], [8.043, 8.373, 18.812], [1.353, 6.617, 20.675], [3.836, 8.364, 22.442], [7.72, 8.365, 20.961], [6.654, 5.013, 17.149], [4.898, 4.07, 16.376], [6.604, 6.616, 20.674], [1.028, 8.363, 22.492], [9.457, 6.606, 18.453], [9.085, 8.367, 22.437], [3.834, 4.869, 22.447], [10.11, 3.751, 16.435], [6.789, 0.754, 13.092], [4.317, 7.606, 9.852], [2.1, 7.47, 13.884], [5.439, 4.635, 18.754], [2.818, 3.905, 14.225], [2.852, 1.194, 14.244], [5.62, 6.785, 17.2], [8.413, 9.663, 14.603], [0.574, -0.42, 16.888], [9.138, 4.407, 14.89], [2.396, 3.13, 16.825], [3.803, 5.057, 15.297], [6.722, 6.579, 14.205], [4.376, 6.298, 18.66], [6.013, 7.17, 12.409], [10.096, 5.837, 14.236], [3.863, 2.613, 12.191], [0.365, 7.376, 13.604]]}, "run_times": ["melt and quench of 2 cells with the learned potential PET-MAD, 64 runs (162 atoms): 2,114 to 5,623 s each on 4 vCPUs (AMD EPYC, Intel Xeon).", "r²SCAN relaxation, 128 runs (162 atoms): 72 to 1,006 s each on 16 vCPUs (AMD EPYC, Intel Xeon).", "HSE06 single point, 4 runs (162 atoms): 407 to 1,090 s each on 16 vCPUs (AMD EPYC, Intel Xeon)."]}